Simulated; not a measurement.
{"formula": "Na6CdCl8", "space_group": "Fm-3m", "property": "point defect", "of": {"defect": "Mg on Na's site"}, "method": {"name": "HSE06 supercell at one k-point, with the atoms held where r²SCAN left them after a search in PBEsol, and corrected for its size", "program": "VASP 6.6.1, with our DFT code for the band gap and the permittivities, and pydefect 0.10.1 for the correction"}, "notes": ["Charges from +1 to −1 were calculated, in a supercell of 60 atoms whose images lie 11.2 Å apart. There, at one mean-value k-point, away from Γ, VASP relaxed eleven defect structures with PBEsol, and then, with r²SCAN, the best at each charge that the defect held. A relaxation stops, often at its first step in the second functional, once it is predicted to gain under 4 meV more in the first or 8 meV in the second, and that gain is counted. One that runs out of steps may have up to 50 meV left. The size correction (after Kumagai and Oba) uses a static permittivity of 5.4.", "This Mg has its usual valence at a charge of +1, so at −1 the last electrons may be trapped on the host's atoms beside it, or lie in its own 3s shell. Only the nearest neighbours are listed, so longer bonds may be left out.", "The remaining notes are on the crystal's structure and ground state.", "The gap of a halide in r²SCAN is typically 25 to 35% too narrow, by our tests."], "caution": "Some of these results are doubtful; see the notes after them.", "values": {"host_band_gap_eV": 5.6, "stable_charges": [1, -1], "further_charges_may_be_stable": true, "transition_levels": [{"charges": "+1/-1", "above_valence_band_eV": 4.85, "below_conduction_band_eV": 0.75}]}, "structure": {"cell": {"a": 11.217}, "sites": [["Na", "24d", 0, 0.25, 0.25], ["Cd", "4a", 0, 0, 0], ["Cl", "8c", 0.25, 0.25, 0.25], ["Cl", "24e", 0.2361, 0, 0]], "relaxed_in": "r²SCAN", "starting_structure": "a calculated one from the Materials Project"}, "ground_state": {"method": "r²SCAN", "program": "our DFT code", "energy_above_hull_meV_per_atom": 0, "magnetic_order": "none"}, "notes_on_the_results": {"notes": ["VASP then ran HSE06 on three of the defect's structures and on the perfect cell, with the atoms held. Those are the states that were stable in r²SCAN or might become so, and the hybrid hasn't tested any other charge. The valence-band top is the perfect cell's highest level, moved by r²SCAN's step from its k-point to the true top, and the gap of 5.6 eV is HSE06's by our DFT code.", "As the Fermi level rises through the gap, the defect's charge goes from +1 to −1. (+1/−1) lies 4.85 eV above the valence-band top and 0.75 eV below the conduction-band bottom. It takes more than one electron at once (negative U), and there the charge 0 lies 0.12 eV higher.", "Counting from the valence-band top, the study from r²SCAN's energies, in the same gap, has (+1/0) at 4.02 eV. That study's energy at a charge of 0 isn't plain r²SCAN's, whose self-interaction tends to spread a carrier. The trapped electron's energy is taken from its orbital, as calculated in the same structure without that carrier.", "At a charge of +1, it has 6 Cl at 2.55 Å, where Na had 6 Cl at 2.81 Å. At a charge of −1, it has 6 Cl at 2.45 to 2.62 Å, where Na had 6 Cl at 2.81 Å, and 3 Cl atoms have moved 0.6 to 0.8 Å off their sites.", "With self-interaction taken out, the study in r²SCAN traps an electron 1.58 eV from the conduction-band bottom, at a charge of 0. Methods can differ by half an eV or more on such a carrier, even on one structure.", "No starting structure put a second electron into the first one's distortion, so a state with two may lie lower than any here, which would deepen its level or add one.", "HSE06 often makes so wide a gap too narrow, by a few tenths of an eV or, in the widest, by over 2 eV, so levels may lie further from one edge or both than is given, and one just inside the true gap may be missed."], "on_the_method": {"known_error": "Twenty donors' levels were 0.13 eV from measured ones on average, but the eight deeper than 0.1 eV were 0.3 off and the worst 1.2."}}, "run_times": {"this_property": ["Our DFT code, r²SCAN single point (15 atoms, 3×3×3 k-mesh): 8 s on 4 vCPUs (AMD EPYC).", "Our DFT code, HSE06 single point (15 atoms, 16 k-points): 18 s on 16 vCPUs (AMD EPYC).", "Our DFT code, r²SCAN single point with band energies (15 atoms, 4×4×4 k-mesh, bands at 4 k-points): 8 s on 4 vCPUs (AMD EPYC).", "Our DFT code, r²SCAN DFPT Γ-point phonons, permittivity and Born charges with their ground state (15 atoms, 3×3×3 k-mesh, further k-points of its own for the field's response): 25 s on 16 vCPUs (AMD EPYC).", "pydefect, finite-size charge corrections, 16 runs: 2 to 3 s each on 4 vCPUs (AMD EPYC), summing to 44 s.", "Its runs, timed or not, include those on the perfect crystal, and the semilocal search for the defect's structures."]}}